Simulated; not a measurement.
{"formula": "PtGa", "space_group": "Pnma", "property": "electric field gradients and quadrupole couplings", "method": {"name": "r²SCAN", "program": "dft", "known_error": "These runs use's own PAW data, which differ from the ground state's."}, "notes": ["The gradients are for atoms at rest. Vzz is the tensor's principal value of largest size. A coupling is the size of eQVzz/h, for the isotope's tabulated quadrupole moment Q (Stone, IAEA, INDC(NDS)-0833, 2021).", "Spin–orbit coupling is left out, which can move the gradients at and beside Pt. In our tests it moved some heavy elements' by next to nothing, and Bi's in Bi₂Se₃ by over half.", "We haven't compared a gradient at Pt with measurement, so the known error doesn't cover it."], "caution": "Some of these results are doubtful; see the notes after them.", "values": {"sites": {"Pt": {"Vzz_1e21_V_per_m2": -35.1, "asymmetry": 0.06, "Vzz_axis": "along a (towards a neighbouring Pt)"}, "Ga": {"Vzz_1e21_V_per_m2": 3.23, "asymmetry": 0.17, "isotope": "69Ga", "quadrupole_coupling_size_MHz": 13.3, "highest_NQR_line_MHz": 6.7}}}, "structure": {"cell": {"a": 5.498, "b": 3.762, "c": 6.457}, "sites": [["Pt", "4c", 0.0063, 0.25, 0.2303], ["Ga", "4c", 0.2197, 0.25, 0.5842]], "relaxed_in": "r²SCAN", "starting_structure": "a calculated one from the Alexandria database"}, "ground_state": {"method": "r²SCAN", "program": "dft", "energy_above_hull_meV_per_atom": 0, "magnetic_order": "none"}, "notes_on_the_results": {"notes": ["By Löwdin's projections in the DFT code, Pt's d orbitals hold 9.01 electrons, and dxy + dx²−y² − (dxz + dyz)/2 − dz² is +0.11, with z along the axis of Vzz. These counts move charge from anions to cations, so they compare only between sites with like neighbours, and to about 0.03 electron. A positive imbalance makes Vzz more positive, but uneven p orbitals, which aren't counted, often outweigh it.", "The gradient at Pt is what is left of large parts that cancel.", "At Ga, a coarser mesh of k-points may change the gradient by up to a quarter, or by 0.04 × 10²¹ V/m² where it is small."]}, "run_times": {"this_property": ["r²SCAN single point with electric field gradients (8 atoms, 2,970 k-points): 47 s on 4 vCPUs (Intel Xeon).", "r²SCAN single point with electric field gradients on a coarser k-mesh as a check (8 atoms, 1,344 k-points): 53 s on 4 vCPUs (Intel Xeon).", "r²SCAN single point (8 atoms, 672 k-points): 48 s on 4 vCPUs (Intel Xeon).", "Together these used 9.9 vCPU-minutes."]}}